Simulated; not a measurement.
{"formula": "HfTi2Bi", "space_group": "P4/mmm", "property": "altermagnetism and spin splitting", "method": {"name": "r²SCAN", "program": "dft", "known_error": "Its classing of a given order agreed with a second analysis for all 137 antiferromagnets in our tests, so it is as sure as the calculated order and structure."}, "notes": ["The values leave out spin–orbit coupling.", "The remaining notes are on the crystal's structure and ground state.", "r²SCAN can give a metal moments that are too large, or that the real one lacks, and can choose the wrong order."], "structure": {"cell": {"a": 3.573, "c": 6.342}, "sites": [["Hf", "1a", 0, 0, 0], ["Ti", "2h", 0.5, 0.5, 0.2549], ["Bi", "1b", 0, 0, 0.5]], "relaxed_in": "r²SCAN", "starting_structure": "a calculated one from the Alexandria database"}, "values": {"is_altermagnet": false, "largest_spin_moment_within_a_sphere_μB": 0.92}, "ground_state": {"method": "r²SCAN", "program": "dft", "energy_above_hull_meV_per_atom": 49, "magnetic_order": "antiferromagnetic"}, "notes_on_the_results": {"notes": ["In the calculated order, spins are opposed in all of the Ti–Ti pairs at 3.11 Å and in all at 3.23 Å. The real crystal's pattern can be another.", "It isn't an altermagnet, since a translation takes one spin's atoms to the other's, which makes the two spins' bands the same at every k-point. None of the orders that were searched is one."]}}